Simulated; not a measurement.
{"formula": "Sr2RuO4", "space_group": "I4_1/acd", "property": "relaxed structure and formation energy", "method": {"name": "r²SCAN", "program": "dft", "known_error": "On oxides and halides in our tests, it missed measured formation enthalpies by 0.07 eV per atom and volumes by 1% on average. Its competing phases and elements may have used one too. Put on one zero, their energies agreed within 0.13 meV per atom in nine of ten, but about one magnetic run in fifty ended in another state."}, "notes": ["The hull is built from a list of measured and predicted phases of these elements, in the same method. Most of those were relaxed by a learned potential and then loosely by DFT, which in a few left the potential's cell as it was.", "In our tests the cohesive energies of 22 transition metals missed by 0.4 eV per atom on average, and a compound carries its elements' errors in proportion.", "The states at the Fermi level are averaged over about 0.1 eV.", "A label such as O1 counts that element's sites, in the structure's order.", "The formation energy is relative to fcc Sr (ferromagnetic in r²SCAN, unlike the real metal; the moments lower that metal by about 8 meV per Sr atom), hcp Ru and O₂ molecules.", "Without a U, r²SCAN can turn an insulating oxide or halide with moments into a metal.", "The calculation leaves out spin–orbit coupling, which is strong on Ru, and can change or remove the moments, and with them the order and any gap.", "r²SCAN can give a metal moments that are too large, or that the real one lacks, and can choose the wrong order."], "caution": "Some of these results are doubtful; see the notes after them.", "structure": {"origin_choice": 2, "cell": {"a": 5.468, "c": 25.71}, "sites": [["Sr", "16d", 0, 0.25, 0.051], ["Ru", "8a", 0, 0.25, 0.375], ["O", "16d", 0, 0.25, 0.2947], ["O", "16f", 0.2168, 0.4668, 0.125]], "relaxed_in": "r²SCAN", "before_relaxation": {"source": "a calculated one from the Alexandria database", "space_group": "I4_1/acd", "origin_choice": 2, "cell": {"a": 5.503, "c": 26.15}, "sites": [["Sr", "16d", 0, 0.25, 0.0504], ["Ru", "8a", 0, 0.25, 0.375], ["O", "16d", 0, 0.25, 0.2946], ["O", "16f", 0.2076, 0.4576, 0.125]]}}, "values": {"formation_energy_eV_per_atom": -2.356, "energy_above_hull_meV_per_atom": 0, "cohesive_energy_eV_per_atom": 5.39, "band_gap_eV": 0.0, "states_at_fermi_level_per_eV_per_atom": 0.21, "unenhanced_sommerfeld_coefficient_mJ_per_K2_per_mol_of_atoms": 0.5, "density_g_per_cm3": 5.88, "volume_Å3_per_atom": 13.73, "magnetic_order": "antiferromagnetic", "kind_of_order_is_decided_in_this_method": false, "net_moment_μB_per_formula_unit": 0.0, "dimensions_of_bonding": 3, "is_polar": false, "nearest_neighbours_Å": {"Ru–O": 1.95, "Sr–O": 2.46}, "neighbours": {"Sr": "9 O at 2.46 to 2.90 Å", "Ru": "6 O (4 at 1.95 and 2 at 2.06 Å) [RuO₆ octahedron]", "O1": "1 Ru at 2.06 Å and 5 Sr (1 at 2.46 and 4 at 2.74 Å)", "O2": "2 Ru at 1.95 Å (165° apart) and 4 Sr (2 at 2.54 and 2 at 2.90 Å)"}, "shortest_distances_of_other_pairs_Å": {"Sr–Ru": 3.33, "Sr–Sr": 3.79, "Ru–Ru": 3.87}, "lowest_mixture_of_other_formulas": [{"formula": "Sr3Ru2O7", "space_group": "Ccce", "share_of_atoms": 0.686, "formation_energy_eV_per_atom": -2.233, "structure_is_from": "the Materials Project"}, {"formula": "Sr4RuO6", "space_group": "R-3c", "share_of_atoms": 0.314, "formation_energy_eV_per_atom": -2.584, "structure_is_from": "Alexandria"}], "energy_above_that_mixture_meV_per_atom": -13}, "measured": ["Measured on Sr2RuO4 (I4/mmm): Sommerfeld coefficient 5.46 mJ/(K² mol of atoms) (from 1.5 to 7 K, from the heat capacity, on a single crystal).", "Measured on Sr2RuO4 (K2NiF4-type, I4/mmm): Sommerfeld coefficient 5.57 mJ/(K²·mol of atoms) (specific heat).", "Measured on Sr2RuO4 (K2NiF4 type, I4/mmm): density 5.911 g/cm³.", "Measured on Sr2RuO4 (I4/mmm): volume 13.60 Å³/atom (diffraction).", "Measured on Sr2RuO4 (I4/mmm): volume 13.63 Å³/atom (295 K, diffraction).", "Measured on Sr2RuO4 (I4/mmm): volume 13.64 Å³/atom (diffraction)."], "notes_on_the_results": {"notes": ["DFT reaches this structure both by itself and after a learned potential has taken the relaxation's first steps. No distortion of lower symmetry was looked for, except any that an order of spins or orbitals brings, so the crystal may be unstable against one.", "Through its 9 O, Sr shares faces with 5 Sr and 4 Ru, edges with 4 Sr, and corners with 8 Sr and 1 Ru. Through its 6 O, Ru shares faces with 8 Sr, and corners with 2 Sr and 4 Ru (Ru–O–Ru 165°).", "Another structure of this formula, one built by analogy in space group Cmce, is level with the crystal, and has nearly the same volume.", "Another structure of this formula, a measured one (COD 1542588) in space group I4/mmm, lies 3 meV per atom above the crystal, which counts as a tie, and has nearly the same volume.", "The magnetic order is undecided, since the lowest states are too close to rank with confidence."]}, "run_times": {"relaxation_and_ground_state": ["The learned potential PET-MAD, first guess at the structure, which DFT may not use (28 atoms): 11 s on 4 vCPUs (AMD EPYC).", "r²SCAN single point, 3 runs (28 atoms): from 12 s to 16 s (both of those: 25 k-points, spin-polarised) on 4 vCPUs (AMD EPYC), summing to 41 s.", "r²SCAN single point, 13 runs (spin-polarised): from 11 s (28 atoms, 72 k-points, light settings) to 2.2 min (112 atoms, 36 k-points, light settings) on 16 vCPUs (AMD EPYC), summing to 8.3 min.", "r²SCAN relaxation, 9 runs (spin-polarised): from 16 s (28 atoms, 49 k-points, 5 steps) to 3.0 min (28 atoms, 243 k-points, 6 steps) on 16 vCPUs (AMD EPYC), summing to 13 min.", "r²SCAN single point with band energies (56 atoms, 128 k-points, bands at 74 k-points, spin-polarised): 2.4 min on 16 vCPUs (AMD EPYC).", "Together these used 6.5 vCPU-hours."]}}